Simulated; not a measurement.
{"formula": "LaRh", "space_group": "Pnma", "property": "Bader charges", "method": {"name": "r²SCAN, with Bader's analysis of the density", "program": "our DFT code", "known_error": "In our tests on over 100 crystals, our DFT code's and VASP's mean charges of an element differed by 0.01 e in the median, and by about 0.3 e at most, in perchlorates, where our DFT code's match a calculation with all the electrons."}, "notes": ["A Bader charge is not an oxidation state: in a salt it's usually smaller, and in an alloy it also counts how the atoms share the space.", "Our own script averages the atoms' charges, and gives any maximum of the density on a bond between two like atoms of a non-metal or metalloid to those atoms.", "Electrons between the atoms, as in an electride, count as an atom's unless the density has a maximum there."], "structure": {"cell": {"a": 7.645, "b": 4.151, "c": 5.959}, "sites": [["La", "4c", 0.1783, 0.25, 0.1506], ["Rh", "4c", 0.0561, 0.25, 0.6562]], "relaxed_in": "r²SCAN", "starting_structure": "a calculated one from the Alexandria database"}, "values": {"mean_charges_e": {"La": 1.28, "Rh": -1.28}, "mean_basin_volumes_Å3": {"La": 22.2, "Rh": 25.0}}, "ground_state": {"method": "r²SCAN", "program": "our DFT code", "energy_above_hull_meV_per_atom": 62, "magnetic_order": "none"}, "notes_on_the_results": {"notes": ["The remaining notes are on the crystal's structure and ground state.", "The crystal lies 62 meV per atom above another structure of this formula, one from Alexandria in space group P6_3/mmc.", "Another structure of this formula, one from the Materials Project in space group Cmcm, lies 19 meV per atom below the crystal."]}, "run_times": {"this_property": ["Our DFT code, r²SCAN single point with Bader charges (8 atoms, 480 k-points): 24 s on 4 vCPUs (Intel Xeon)."]}}